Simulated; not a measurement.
{"formula": "Bi12SnO20", "space_group": "I23", "property": "point defect", "of": {"defect": "Pb on Bi's site"}, "method": {"name": "HSE06 supercell at one k-point, with the atoms held where r²SCAN left them after a search in PBEsol, and corrected for its size", "program": "VASP 6.6.1, with our DFT code for the band gap and the permittivities, and pydefect 0.10.1 for the correction", "known_error": "Only two deep acceptors' levels were checked, which were 0.06 and 0.13 eV deeper than measured."}, "notes": ["Charges from +1 to −1 were calculated, in a supercell of 66 atoms whose images lie 10.3 Å apart. There, at one mean-value k-point, away from Γ, VASP relaxed seven defect structures with PBEsol, and then, with r²SCAN, the best at each charge that the defect held. A relaxation stops, often at its first step in the second functional, once it is predicted to gain under 4 meV more in the first or 8 meV in the second, and that gain is counted. One that runs out of steps may have up to 50 meV left. The size correction (after Kumagai and Oba) uses a static permittivity of 39.", "Spin–orbit coupling is left out, and could move a level in the 6p shell of Pb by half an eV or more, though hardly one in its 6s shell.", "Only the nearest neighbours are listed, so longer bonds may be left out.", "In such a compound of Bi, HSE06's gap may be too wide as well as too narrow, and the levels' depths err with it.", "The remaining notes are on the crystal's structure and ground state.", "With spin–orbit coupling a gap in r²SCAN is usually too narrow, so it needn't be nearer the real one than the gap without."], "caution": "The crystal's structure or ground state is in some doubt; see the notes after the results.", "values": {"host_band_gap_eV": 3.52, "stable_charges": [1, -1], "transition_levels": [{"charges": "+1/-1", "above_valence_band_eV": 1.04, "below_conduction_band_eV": 2.47}]}, "structure": {"cell": {"a": 10.26}, "sites": [["Bi", "24f", 0.0153, 0.1767, 0.3198], ["Sn", "2a", 0, 0, 0], ["O", "8c", 0.1888, 0.1888, 0.1888], ["O", "8c", 0.3894, 0.3894, 0.3894], ["O", "24f", 0.0119, 0.3661, 0.7455]], "relaxed_in": "r²SCAN", "starting_structure": "a calculated one from the Materials Cloud three-dimensional crystals database, as copied in the data set Massive Atomic Diversity"}, "ground_state": {"method": "r²SCAN", "program": "our DFT code", "energy_above_hull_meV_per_atom": 16, "magnetic_order": "none"}, "notes_on_the_results": {"notes": ["VASP then ran HSE06 on four of the defect's structures and on the perfect cell, with the atoms held. Those are the states that were stable in r²SCAN or might become so, and the hybrid hasn't tested any other charge. The valence-band top is the perfect cell's highest level, moved by r²SCAN's step from its k-point to the true top, and the gap of 3.5 eV is HSE06's by our DFT code. These values leave out spin–orbit coupling, which narrows the ground state's gap by 0.28 eV.", "As the Fermi level rises through the gap, the defect's charge goes from +1 to −1. (+1/−1) lies 1.04 eV above the valence-band top and 2.47 eV below the conduction-band bottom. It takes more than one electron at once (negative U), and there the charge 0 lies 0.24 eV higher.", "Counting from the valence-band top, the study from r²SCAN's energies, in the same gap, has (+1/−1) at 1.02 eV.", "At a charge of −1, it has 4 O at 2.22 to 2.69 Å, where Bi had 4 O at 2.07 to 2.60 Å. At a charge of +1, it has 5 O at 2.08 to 2.26 Å, where Bi had 3 O at 2.07 to 2.23 Å.", "The remaining notes are on the crystal's structure and ground state.", "The ground state's band edges weren't searched for again with spin–orbit coupling, so its gap with that may be too wide.", "Without spin–orbit coupling, a wide gap in r²SCAN of an oxide of Bi is typically within about 10% of the measured edge of absorption."]}, "run_times": {"this_property": ["Our DFT code, r²SCAN single point (33 atoms, 5×5×5 k-mesh): 16 s on 16 vCPUs (AMD EPYC).", "Our DFT code, HSE06 single point with band energies (33 atoms, 3×3×3 k-mesh, bands at 1 k-point): 96 s on 16 vCPUs (AMD EPYC).", "Our DFT code, r²SCAN single point with band energies (33 atoms, 32 k-points, bands at 4 k-points): 24 s on 4 vCPUs (AMD EPYC).", "Our DFT code, r²SCAN DFPT Γ-point phonons, permittivity and Born charges with their ground state (33 atoms, 3×3×3 k-mesh, further k-points of its own for the field's response): 2.4 min on 16 vCPUs (AMD EPYC).", "pydefect, finite-size charge corrections, 16 runs: 2 to 6 s each on 4 vCPUs, summing to 54 s.", "Its runs, timed or not, include those on the perfect crystal, and the semilocal search for the defect's structures."]}}